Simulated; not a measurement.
{"formula": "Mg2In2Se5", "space_group": "P-3m1", "property": "core-level shift in X-ray photoemission", "of": {"line": "Se 3d", "reference": "2H-NbSe₂, in space group 194"}, "method": {"name": "r²SCAN without spin–orbit coupling, with a core electron taken out of one atom in a supercell of 81 atoms, and the valence electrons relaxed (ΔSCF). Our own script subtracts the reference crystal's result", "program": "VASP 6.6.1, with our DFT code and pydefect 0.10.1 for a charged supercell's images", "known_error": "In our tests on 31 lines of mostly covalent crystals with a gap and no oxygen or halogen, it missed the measured shifts by 0.3 eV on average, usually too high, and by about 0.9 in diamond, AlN and ZnS, while in ionic oxides most shifts were about 1 eV too high."}, "notes": ["The hole leaves the supercell charged. The screening part includes a correction of +0.25 eV for its periodic images, with the electrons' permittivity of 6.2 to 6.6 that our DFT code gives in r²SCAN.", "Counted from the valence band's top, as the known error's measurements of such crystals are too, a shift tells as much of that top as of the atom's charge. Counted from the Fermi level, as most spectra are, the line would lie higher by up to that top's real distance from the conduction band. The top is r²SCAN's, whose error differs between kinds of state, so a small shift between two crystals with unlike tops may be the functional's.", "The sites of Se are numbered as the structure lists them, and a value without a site is the mean over its atoms.", "A positive shift is a higher binding energy than the reference's. The initial-state part is from the level's depth in the ground state, and the screening part is positive where the hole is screened less well than in the reference. Satellites, vibrations and surfaces are left out.", "The level's depth is from the crystal's own cell, and the screening part from two runs of the supercell with the same settings, with the hole and without. There the hole's atom is a species of its own, and the others may have softer PAW files.", "The reference was calculated at its measured structure."], "caution": "The crystal's structure or ground state is in some doubt; see the notes after the results.", "structure": {"cell": {"a": 4.021, "c": 16.431}, "sites": [["Mg", "2d", "1/3", "2/3", 0.0957], ["In", "2d", "1/3", "2/3", 0.6714], ["Se", "1a", 0, 0, 0], ["Se", "2d", "1/3", "2/3", 0.404], ["Se", "2d", "1/3", "2/3", 0.8233]], "relaxed_in": "r²SCAN+rVV10", "starting_structure": "a calculated one, made by putting other elements into a structure from the Materials Project or the Crystallography Open Database and relaxing it with the learned potential PET-OMat"}, "values": {"binding_energy_from_the_valence_band_top_eV": 53.29, "binding_energy_shift_eV": 0.19, "initial_state_part_eV": -0.6, "screening_part_eV": 0.79, "binding_energy_from_the_valence_band_top_by_site_eV": {"Se1": 52.58, "Se2": 53.91, "Se3": 53.02}, "binding_energy_shift_by_site_eV": {"Se1": -0.52, "Se2": 0.81, "Se3": -0.08}, "initial_state_part_by_site_eV": {"Se1": -1.39, "Se2": 0.18, "Se3": -0.99}, "screening_part_by_site_eV": {"Se1": 0.87, "Se2": 0.63, "Se3": 0.91}, "counted_from": "the valence band's top", "reference_counted_from": "the Fermi level"}, "ground_state": {"method": "r²SCAN+rVV10", "program": "our DFT code", "energy_above_hull_meV_per_atom": 11, "magnetic_order": "none"}, "notes_on_the_results": {"notes": ["The remaining notes are on the crystal's structure and ground state.", "At its size, the gap in r²SCAN+rVV10 is typically 20 to 40% too narrow, by our tests, and can be under half the real one."]}, "run_times": {"this_property": ["Our DFT code, r²SCAN DFPT permittivity and Born charges with their ground state (9 atoms, 225 k-points, further k-points of its own for the field's response): 42 s on 16 vCPUs (AMD EPYC).", "pydefect, image-charge correction: 2 s on 4 vCPUs (AMD EPYC).", "Its runs, timed or not, include those on its reference."]}}